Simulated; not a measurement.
{"formula": "BaLaCuSe3", "space_group": "Pnma", "property": "relaxed structure and formation energy", "method": {"name": "r²SCAN+rVV10", "program": "dft"}, "notes": ["A learned potential took the relaxation's first steps, and DFT finished it. No distortion of lower symmetry was looked for, except any that an order of spins or orbitals brings, so the crystal may be unstable against one.", "The hull is built from a list of measured and predicted phases of these elements, in the same method. Most of those were relaxed by a learned potential and then loosely by DFT, which in a few left the potential's cell as it was.", "In our tests the cohesive energies of 22 transition metals missed by 0.4 eV per atom on average, and a compound carries its elements' errors in proportion.", "A label such as Se1 counts that element's sites, in the structure's order.", "A crystal with this formula and space group has been made, but this one began from another, predicted structure, and needn't have the same arrangement of atoms.", "The formation energy is relative to bcc Ba, double hcp La, fcc Cu and trigonal Se.", "r²SCAN+rVV10 puts Cu's and Ag's filled d levels too high, so such a compound's gap is typically 0.6 to 1.1 eV too narrow, and can close."], "values": {"formation_energy_eV_per_atom": -1.88, "energy_above_hull_meV_per_atom": 0, "cohesive_energy_eV_per_atom": 5.0, "band_gap_eV": 1.12, "gap_is_direct": true, "least_direct_gap_eV": 1.12, "density_g_per_cm3": 6.08, "volume_Å3_per_atom": 26.23, "magnetic_order": "none", "dimensions_of_bonding": 3, "is_polar": false, "nearest_neighbours_Å": {"Cu–Se": 2.43, "La–Se": 3.03, "Ba–Se": 3.26}, "neighbours": {"Ba": "7 Se (1 at 3.26, 4 at 3.29 and 2 at 3.33 Å) [1 more Se at 3.83 Å]", "La": "7 Se at 3.03 to 3.17 Å", "Cu": "4 Se (1 at 2.43, 2 at 2.47 and 1 at 2.50 Å) [CuSe₄ tetrahedron, angles 102 to 125°]", "Se1": "1 Cu at 2.50 Å, 3 La (2 at 3.03 and 1 at 3.17 Å) and 2 Ba at 3.33 Å", "Se2": "2 Cu at 2.47 Å (125° apart), 2 La at 3.10 and 3.12 Å and 2 Ba at 3.29 Å", "Se3": "1 Cu at 2.43 Å, 2 La at 3.05 Å and 3 Ba (1 at 3.26 and 2 at 3.29 Å)"}, "shortest_distances_of_other_pairs_Å": {"Ba–Cu": 3.47, "La–Cu": 3.73}, "lowest_mixture_of_other_formulas": [{"formula": "BaLa2Se4", "space_group": "I-42d", "share_of_atoms": 0.583, "formation_energy_eV_per_atom": -2.383, "structure_is_from": "the Materials Project"}, {"formula": "BaCu2Se2", "space_group": "Pnma", "share_of_atoms": 0.417, "formation_energy_eV_per_atom": -1.062, "structure_is_from": "the Materials Project"}], "energy_above_that_mixture_meV_per_atom": -47}, "structure": {"cell": {"a": 11.772, "b": 4.385, "c": 12.194}, "sites": [["Ba", "4c", 0.1863, 0.25, 0.0046], ["La", "4c", 0.013, 0.25, 0.6828], ["Cu", "4c", 0.2559, 0.25, 0.2909], ["Se", "4c", 0.1108, 0.25, 0.4404], ["Se", "4c", 0.2758, 0.25, 0.7026], ["Se", "4c", 0.4517, 0.25, 0.3533]], "relaxed_in": "r²SCAN+rVV10", "before_relaxation": {"source": "a calculated one from the Open Quantum Materials Database", "space_group": "Pnma", "cell": {"a": 11.839, "b": 4.428, "c": 12.316}, "sites": [["Ba", "4c", 0.1861, 0.25, 0.0034], ["La", "4c", 0.0122, 0.25, 0.6831], ["Cu", "4c", 0.2543, 0.25, 0.2916], ["Se", "4c", 0.1092, 0.25, 0.4405], ["Se", "4c", 0.2755, 0.25, 0.7016], ["Se", "4c", 0.4524, 0.25, 0.3514]]}}, "notes_on_the_results": {"notes": ["Through its 7 Se, Ba shares faces with 2 Ba, edges with 2 Ba, 6 La and 3 Cu, and corners with 4 La and 3 Cu. Through its 7 Se, La shares edges with 6 Ba, 4 La and 4 Cu, and corners with 4 Ba, 2 La and 1 Cu. Through its 4 Se, Cu shares edges with 3 Ba and 4 La, and corners with 3 Ba, 1 La and 2 Cu (Cu–Se–Cu 125°).", "Another structure of this formula, one from the Materials Project in space group Pnma too, lies 4 meV per atom above the crystal, which counts as a tie, and its volume is about 5% larger.", "No moments survive from a start with parallel spins.", "The band gap is direct, at Γ."], "on_the_method": {"known_error": "On compounds with a large volume per atom in our tests, it missed measured formation enthalpies by 0.06 eV per atom and volumes by 1.7% on average. Its competing phases and elements may have used any of our builds. Put on one zero, their energies agreed within 0.13 meV per atom in nine of ten, but about one magnetic run in fifty ended in another state."}}, "run_times": {"relaxation_and_ground_state": ["The learned potential PET-MAD, first guess at the structure, which DFT may not use (24 atoms): 14 s on 4 vCPUs (Intel Xeon).", "r²SCAN+rVV10 single point, 2 runs (24 atoms): 9 s (20 k-points, spin-polarised) and 20 s (84 k-points) on 16 vCPUs (AMD EPYC).", "r²SCAN+rVV10 relaxation (24 atoms, 20 k-points, 5 steps): 32 s on 16 vCPUs (Intel Xeon).", "r²SCAN+rVV10 single point with band energies (24 atoms, 20 k-points, bands at 54 k-points): 20 s on 16 vCPUs (AMD EPYC).", "r²SCAN+rVV10 single point with band energies (24 atoms, 20 k-points, bands at 4 k-points): 29 s on 4 vCPUs (Intel Xeon).", "Together these used 24 vCPU-minutes."]}}